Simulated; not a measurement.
{"formula": "Ba2NiMnClF7", "space_group": "P2_1/m", "property": "electric field gradients and quadrupole couplings", "method": {"name": "r²SCAN+U (U = 2.4 eV on Ni and 1.7 eV on Mn)", "program": "our DFT code", "known_error": "In our tests on 74 crystals, none a known magnet or with a U, 83 quadrupole couplings lay typically 10% from the measured ones, but small ones can be far off, and in four salts with nearly degenerate d orbitals Fe's Mössbauer splittings were mostly 1.6 to 3 times too large."}, "notes": ["The gradients are for atoms at rest. Vzz is the tensor's principal value of largest size. A coupling is the size of eQVzz/h, for the isotope's tabulated quadrupole moment Q (Stone, IAEA, INDC(NDS)-0833, 2021). A site's number counts its element's sites in the structure's order.", "The gradient at Ni is less sure than the known error says. In our repeats of gradients over 0.3 × 10²¹ V/m² that passed our other checks, our DFT code's and VASP's sizes differed by over a quarter at 17 of 48 sites of Ni and 12 of 44 of Ir, against 4% of all others.", "The gradients are those of the magnetic state, whose order, uneven filling of the orbitals or slight distortion can give a site a gradient or an asymmetry that the structure's symmetry forbids. Where it makes a site's atoms differ, the largest is given. An NQR line leaves out the hyperfine field of that order, which would split it.", "The remaining notes are on the crystal's structure and ground state.", "In our tests on five chlorides and bromides, the gap in r²SCAN with a U was up to 1.5 eV too narrow. We have tested no fluoride, whose gap may be several eV too narrow.", "r²SCAN+U can choose the wrong magnetic order, or give one to a crystal that really has none."], "caution": "The crystal's structure or ground state is in some doubt; see the notes after the results.", "values": {"sites": {"Ba1": {"Vzz_1e21_V_per_m2": 8.49, "asymmetry": 0.63, "isotope": "137Ba", "quadrupole_coupling_size_MHz": 48.5, "highest_NQR_line_MHz": 25.8}, "Ba2": {"Vzz_1e21_V_per_m2": 4.78, "asymmetry": 0.04, "isotope": "137Ba", "quadrupole_coupling_size_MHz": 27.3, "highest_NQR_line_MHz": 13.6}, "Ni": {"Vzz_1e21_V_per_m2": 3.46, "asymmetry": 0.02, "isotope": "61Ni", "quadrupole_coupling_size_MHz": 13.6, "highest_NQR_line_MHz": 6.78}, "Mn": {"Vzz_1e21_V_per_m2": 3.88, "asymmetry": 0.11, "isotope": "55Mn", "quadrupole_coupling_size_MHz": 30.9, "highest_NQR_line_MHz": 9.25}, "Cl": {"Vzz_1e21_V_per_m2": 8.73, "asymmetry": 0.19, "Vzz_axis": "towards a neighbouring Ni", "isotope": "35Cl", "quadrupole_coupling_size_MHz": 17.2, "highest_NQR_line_MHz": 8.67}, "F1": {"Vzz_1e21_V_per_m2": 7.25, "asymmetry": 0.29}, "F2": {"Vzz_1e21_V_per_m2": 2.74, "asymmetry": 0.22}, "F3": {"Vzz_1e21_V_per_m2": 4.84, "asymmetry": 0.23}, "F4": {"Vzz_1e21_V_per_m2": 7.59, "asymmetry": 0.1}}}, "structure": {"cell": {"a": 7.693, "b": 5.84, "c": 8.937, "beta": 106.12}, "sites": [["Ba", "2e", 0.1628, 0.25, 0.4072], ["Ba", "2e", 0.1984, 0.25, 0.9267], ["Ni", "2e", 0.6915, 0.25, 0.833], ["Mn", "2e", 0.6654, 0.25, 0.2676], ["Cl", "2e", 0.6185, 0.25, 0.5457], ["F", "2e", 0.7608, 0.25, 0.0668], ["F", "4f", 0.1387, 0.0033, 0.6526], ["F", "4f", 0.1244, 0.508, 0.1574], ["F", "4f", 0.5149, 0.0025, 0.8371]], "relaxed_in": "r²SCAN+U (U = 2.4 eV on Ni and 1.7 eV on Mn)", "starting_structure": "a measured one from the Crystallography Open Database"}, "ground_state": {"method": "r²SCAN+U", "program": "our DFT code", "energy_above_hull_meV_per_atom": 0, "magnetic_order": "ferrimagnetic", "kind_of_order_is_decided_in_this_method": false}, "notes_on_the_results": {"notes": ["By Löwdin's projections, Cl's p orbital along the axis of Vzz holds 1.81 electrons, and the two across it 1.88 each on average. These counts move charge from anions to cations, so they compare only between sites with like neighbours, and to about 0.03 electron. In our tests an imbalance of under 0.2 electron followed the gradient poorly.", "The remaining notes are on the crystal's structure and ground state.", "The magnetic order is undecided, since the lowest states are too close to rank with confidence."]}, "run_times": {"this_property": ["Our DFT code, r²SCAN+U single point with electric field gradients (24 atoms, 120 k-points, spin-polarised): 75 s on 16 vCPUs (AMD EPYC).", "Our DFT code, r²SCAN+U single point (24 atoms, 120 k-points, spin-polarised): 85 s on 16 vCPUs (AMD EPYC).", "Together these used 43 vCPU-minutes."]}}